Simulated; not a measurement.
{"formula": "YOF", "space_group": "P4/nmm", "property": "point defect", "of": {"defect": "interstitial F"}, "method": {"name": "r²SCAN supercell at one k-point, searched from several starting structures in PBEsol, relaxed in VASP, given its energies by single points in our DFT code, corrected for its size, and set against HSE06's band edges", "program": "VASP 6.6.1 for the supercells' structures, with our DFT code for their energies, our DFT code for the band edges and the permittivity, and pydefect 0.10.1 for the correction", "known_error": "This sort of defect wasn't checked systematically, but donors' levels deeper than 0.1 eV were 0.4 eV from measured ones on average, and anion vacancies' 0.6 eV; formation energies were 0.5 eV off for Schottky and Frenkel pairs, nearly all in halides, and a like calculation of neutral oxygen vacancies was 0.8 eV off. All those tests but the oxygen vacancies' had VASP's energies for the supercells, and not our DFT code's. The cells weren't relaxed again in our DFT code, which would usually change the energies only slightly."}, "notes": ["Charges from +1 to −1 were calculated, in a supercell of 60 atoms whose images lie 10.2 Å apart. There, at one mean-value k-point, away from Γ, VASP relaxed nine defect structures with PBEsol, and then, with r²SCAN, the best at each charge that the defect held. A relaxation stops, often at its first step in the second functional, once it is predicted to gain under 4 meV more in the first or 8 meV in the second, and that gain is counted. One that runs out of steps may have up to 50 meV left. The size correction (after Kumagai and Oba) uses a static permittivity of 9.2 to 15.8 by axis.", "The remaining notes are on the crystal's structure and ground state.", "A real form can lie above another if it is made at high pressure or temperature. DFT can also misrank two forms, as r²SCAN puts rutile above anatase, and hcp Co above bcc.", "The gap in r²SCAN is typically 20 to 30% too narrow, by our tests."], "caution": "Some of these results are doubtful; see the notes after them.", "values": {"host_band_gap_eV": 6.64, "stable_charges": [1, -1], "further_charges_may_be_stable": true, "transition_levels": [{"charges": "+1/-1", "above_valence_band_eV": 0.19, "below_conduction_band_eV": 6.44}], "formation_energy_with_fermi_level_at_valence_band_top_eV": {"+1": 2.95, "-1": 3.33}, "formation_energy_with_fermi_level_in_mid_gap_eV": 0.02, "growth_for_these_energies": {"favours_the_defect": "most", "chemical_potentials_from_elements_at_0_K_eV": {"F": -3.35}, "in_equilibrium_with": ["O₂ gas at 1000 K and 1 bar", "solid Y₃O₂F₅ (structure by analogy)"]}, "opposite_growth": {"chemical_potentials_from_elements_at_0_K_eV": {"F": -6.13}, "in_equilibrium_with": ["elemental Y", "solid Y₂O₃ from the Materials Project"], "adds_to_formation_energy_eV": 2.78}}, "structure": {"origin_choice": 2, "cell": {"a": 3.833, "c": 5.45}, "sites": [["Y", "2c", 0.25, 0.25, 0.2113], ["O", "2a", 0.75, 0.25, 0], ["F", "2b", 0.75, 0.25, 0.5]], "relaxed_in": "r²SCAN", "starting_structure": "a calculated one from the Materials Project"}, "ground_state": {"method": "r²SCAN", "program": "our DFT code", "energy_above_hull_meV_per_atom": 17, "magnetic_order": "none"}, "notes_on_the_results": {"notes": ["Aligned by the mean electrostatic potential, HSE06's valence-band top lies 0.73 eV below r²SCAN's, and its conduction-band bottom 0.34 eV above r²SCAN's, whose gap is 5.57 eV with the supercell's settings. Unless it is said below, a deep level stays put while those edges move, so its depth changes by that edge's shift.", "The formation energies and levels are from single points in our DFT code with r²SCAN, at the same k-point, on the structures that VASP relaxed: the perfect cell's and the defect's at charges of +1 and −1. The elements' energies are our DFT code's too, as the chemical potentials are. The structures, the spins and the orbitals that decide which states count are VASP's. So are r²SCAN's own gap and band edges above.", "The level (+1/−1) is where those two charges cross, but the charge 0 may be stable between them, since not every starting structure settled in the search for a distortion that traps its hole. The charge of +1 may not be stable at all, since the state at a charge of 0 may lie lower.", "At a charge of −1, it has 5 Y at 2.34 to 2.71 Å, 4 F at 2.42 Å and 4 O at 2.76 Å. At a charge of +1, it has 1 O at 2.04 Å, 2 Y at 2.22 Å and 1 F at 2.44 Å, and one O atom has moved 1.7 Å away from it.", "From its element at 0 K, whatever else that would form, it costs 3.35 eV less.", "At a charge of +1 at least one starting structure didn't settle, or rearranged the whole cell, and is left out. Not every starting structure settled in the search for a distortion that traps a hole at a charge of −1, so a lower state at a charge of 0 may have been missed.", "These further numbers aren't settled. At a charge of 0 the search for a trapped hole found one that is bound by 1.26 eV, but without the hole that structure relaxes in PBEsol to 0.26 eV below the counted one at −1. The distortion that traps the hole costs 1.57 eV, so that its light would peak at 3.81 eV. With a calculated band mass of 1.7 free-electron masses, a hydrogen-like model would bind the hole at a charge of 0 by roughly 0.13 eV.", "F₂ and O₂ are taken as no richer than at 1000 K and 1 bar, and all else is at 0 K. With the Fermi level less than 3.30 eV below the conduction-band bottom its energy is below zero, so it would form until it had pushed the Fermi level back.", "The level (+1/−1) lies inside r²SCAN's own valence band, and would leave the gap if it moved with that edge to HSE06's. Only its likeliest places were calculated, so a lower one may have been missed. Only the nearest neighbours are listed, so longer bonds may be left out. HSE06 often makes so wide a gap too narrow, by a few tenths of an eV or, in the widest, by over 2 eV, so levels may lie further from one edge or both than is given, and one just inside the true gap may be missed. The edges' error also passes into the formation energies of charged states, and of those with a shallow or localised carrier.", "The remaining notes are on the crystal's structure and ground state.", "The crystal lies 17 meV per atom above another structure of this formula, a measured one (COD 2106385) in space group R-3m."]}, "run_times": {"this_property": ["Our DFT code, r²SCAN single point, 4 runs: from 4 s (6 atoms, 108 k-points) to 34 s (60 atoms, 1 k-point) on 4 vCPUs, summing to 80 s.", "Our DFT code, HSE06 single point with band energies (6 atoms, 64 k-points, bands at 4 k-points): 15 s on 16 vCPUs (AMD EPYC).", "Our DFT code, r²SCAN single point with band energies (6 atoms, 216 k-points, bands at 4 k-points): 5 s on 4 vCPUs (AMD EPYC).", "Our DFT code, r²SCAN DFPT Γ-point phonons, permittivity and Born charges with their ground state (6 atoms, 108 k-points, 108-point k-mesh for the density and further k-points of its own for the field's response): 17 s on 4 vCPUs (AMD EPYC).", "pydefect, finite-size charge corrections, 17 runs: 2 to 3 s each on 4 vCPUs, summing to 36 s.", "Its runs, timed or not, include those on the perfect crystal, and any on an element, but not those behind its hull of competing phases."]}}